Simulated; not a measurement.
{"formula": "YFe2Al2B", "space_group": "P4/mmm", "property": "magnetic ordering temperature, exchange couplings and magnons", "method": {"name": "r²SCAN linear response, with a classical Monte Carlo", "program": "The DFT code and UppASD 6.0.2"}, "notes": ["The spins are turned slightly, with all the electrons free to relax, and the energy is mapped on E = −Σ J e·e over pairs of unit vectors, so a positive J favours parallel spins.", "The model leaves out anisotropy, which can hold a collinear order against a small gain.", "The Curie–Weiss temperature is much rougher than an ordering temperature, and can have the wrong sign where couplings compete.", "A coupling's neighbours are the number of such pairs that an atom of its first site has, on average.", "The remaining notes are on the crystal's structure and ground state.", "r²SCAN puts the magnetic metals Cr, Fe and Co too low in energy beside many of their compounds, so one that has been made can seem unstable, most of all where that element is among its competing phases.", "r²SCAN can give a metal moments that are too large, or that the real one lacks, and can choose the wrong order."], "caution": "Some of these results are doubtful; see the notes after them.", "structure": {"cell": {"a": 4.001, "c": 5.499}, "sites": [["Y", "1a", 0, 0, 0], ["Fe", "2e", 0, 0.5, 0.5], ["Al", "2h", 0.5, 0.5, 0.2397], ["B", "1b", 0, 0, 0.5]], "relaxed_in": "r²SCAN", "starting_structure": "a calculated one, made by putting other elements into a structure from the Materials Project or the Crystallography Open Database and relaxing it with the learned potential PET-OMat"}, "values": {"neel_temperature_K": null, "mean_field_temperature_K": null, "curie_weiss_temperature_K": -104, "model_keeps_the_order": false, "magnon_bandwidth_meV": null, "mean_spins_with_what_they_induce_μB": {"Fe": 1.71}, "chief_couplings": [{"pair": "Fe–Fe", "distance_Å": 2.83, "neighbours": 2, "spins": "opposed", "J_meV": -65.1}, {"pair": "Fe–Fe", "distance_Å": 2.83, "neighbours": 2, "spins": "parallel", "J_meV": 60.4}, {"pair": "Fe–Fe", "distance_Å": 4.0, "neighbours": 2, "spins": "opposed", "J_meV": -21.8}, {"pair": "Fe–Fe", "distance_Å": 4.0, "neighbours": 2, "spins": "opposed", "J_meV": 5.2}, {"pair": "Fe–Fe", "distance_Å": 5.66, "neighbours": 2, "spins": "parallel", "J_meV": 3.1}, {"pair": "Fe–Fe", "distance_Å": 5.66, "neighbours": 2, "spins": "parallel", "J_meV": 0.6}, {"pair": "Fe–Fe", "distance_Å": 6.18, "neighbours": 4, "spins": "opposed", "J_meV": -1.4}, {"pair": "Fe–Fe", "distance_Å": 6.18, "neighbours": 4, "spins": "parallel", "J_meV": -0.5}, {"pair": "Fe–Fe", "distance_Å": 6.33, "neighbours": 4, "spins": "parallel", "J_meV": -1.6}, {"pair": "Fe–Fe", "distance_Å": 6.33, "neighbours": 4, "spins": "opposed", "J_meV": -1.2}, {"pair": "Fe–Fe", "distance_Å": 6.8, "neighbours": 4, "spins": "opposed", "J_meV": 4.8}, {"pair": "Fe–Fe", "distance_Å": 6.8, "neighbours": 4, "spins": "opposed", "J_meV": -4.0}]}, "ground_state": {"method": "r²SCAN", "program": "dft", "energy_above_hull_meV_per_atom": 79, "magnetic_order": "antiferromagnetic"}, "notes_on_the_results": {"notes": ["In this calculation it is a metal.", "All of one atom's couplings add up to: Fe +301 meV. In such a sum each counts as positive where it favours this order. The model fades them out between 12 and 24 Å, and each sum is of the faded ones, though the chief couplings are given whole. Pairs that the crystal's symmetry relates have different couplings in this order, which no Heisenberg model on a rigid lattice would give. One cause may be that the order strains the cell, so that the pairs' lengths differ from those listed by up to 0.05 Å. The couplings are therefore averaged for all but the magnons, and then add up to: Fe +48.4 meV. In the model, parallel spins lie 38 meV per spin above this order, with the structure held.", "Cooled in UppASD, the model ends in a spiral or canted state, 20 meV per spin below this order. That gain is 44.6% of the cooled state's energy. In that state the Fe–Fe pairs at 4.00 Å that are opposed in this order have a mean cosine of 0.00, and the Fe–Fe pairs at 6.80 Å that are opposed in this order have a mean cosine of 0.00.", "In a classical Monte Carlo (UppASD) the cooled state orders at 254 K, against 338 K in mean field. Since that state isn't the collinear order that was calculated, neither of its temperatures is given as a value. Couplings from small turns may not hold so far from the calculated order, so they suggest only that turning some spins would lower it.", "The response is on a k-mesh of 500 points, with a smearing of 0.1 eV.", "A metal's distant couplings converge slowly. In our test on 142 metals of up to 16 atoms, by the force theorem, a k-mesh 1.5 times as fine, with the couplings faded out by 36 Å, changed the mean-field temperature by a median 1%. It changed those stiffnesses and magnon speeds that we would give as values by a median 3%, and one in ten by over 14%, and it reversed the order's stability against small turns in 9 of the metals.", "The remaining notes are on the crystal's structure and ground state.", "In its magnetic order, a distortion strains the crystal by up to 1.0%, which is averaged out in the structure that is given."]}, "run_times": {"this_property": ["r²SCAN single point (12 atoms, 96 k-points, spin-polarised, light settings): 13 s on 4 vCPUs (AMD EPYC).", "r²SCAN single point with exchange couplings (12 atoms, 500 k-points, spin-polarised): 21 min on 8 vCPUs (Intel Xeon).", "UppASD, classical Heisenberg Monte Carlo temperature scan with the model's ground state and spin waves (4 spins and 2,656 couplings per cell, supercells of some thousands of spins): 7.9 min on 4 vCPUs (AMD EPYC).", "Together these used 3.3 vCPU-hours."]}}